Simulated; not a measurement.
{"material": "amorphous SiO₂/largely crystalline HfO₂ with an oxide layer of 50% Bi and 50% Ge", "family": "dipole layers between amorphous silica and largely crystalline hafnia", "design": {"dopant": "Ge", "codopant": "Bi", "share": 50}, "added_cations_1e14_per_cm2": {"Bi": 3.63, "Ge": 3.63}, "method": "Learned potentials made this structure. NEP89 quenched the two films, and PET-MAD relaxed them, and then, with every mass set to 25 u, melted the middle of the stack at 5000 K, held it at 3200 K for 4.5 ps, cooled it to 1400 K in 9 ps and then to 100 K, and relaxed it. r²SCAN at 500 eV (PAW, Γ point, dipole correction) then relaxed it for up to 12 steps, towards 0.12 eV/Å. Atoms tagged 0 stayed where the potentials put them, and those tagged 2 moved as one body. The undoped stacks' and crystalline oxides' values were calculated beforehand in the DFT code, with the same PAW files. A threshold shift is the vacuum step of a blank, which is the same stack with a layer of HfO₂, less this stack's.", "check_against_measurements": "This method missed its check: for six elements, differences between mean shifts were 0.32 V off, where 0.25 was allowed and predicting no change gives 0.44. That supports a large change's direction, and not its size. The other quantities are unchecked. No measured shift was compared for Bi. No measured shift was compared for Ge.", "limits": "There is no silicon channel, gate metal or fixed charge, and the layer was put at the interface by hand. The potentials have no explicit long-range electrostatics. PET-MAD's energies favour large dipoles more than r²SCAN's do, so it probably exaggerates differences between layers. The slab's free faces can set its gap. The melt's height is fixed by an assumed volume for each oxide, which the added thickness mostly repeats.", "note": "This is one small glass. Its step scatters from glass to glass by 0.6 to 1.2 V, depending on the layer, so only the mean of many is a prediction. A state's shares are as the DFT code divides it among the atoms, and another division would give other shares.", "zero_of_the_shifts": "The blank only adds HfO₂ to HfO₂, which should shift nothing, yet its vacuum step lies 0.26 ± 0.05 V from that of the stack with no layer, for an unknown cause. So the zero of these shifts is unsure by about that much, and those from the blank were mostly more negative than the measured ones.", "threshold_shift_of_all_cells_V": {"mean": -0.493, "standard_error": 0.067, "cells": 128, "mean_from_the_stack_with_no_layer": -0.228}, "r2SCAN": {"vacuum_step_hafnia_less_silica_eV": -1.602, "slab_gap_eV": 3.983, "highest_filled_state_shares": {"Si": 0.02, "O": 0.81, "Hf": 0.02, "Ge": 0.0, "Bi": 0.15}, "lowest_empty_state_shares": {"Si": 0.01, "O": 0.45, "Hf": 0.12, "Ge": 0.05, "Bi": 0.38}, "threshold_shift_V": 0.094, "largest_force_left_eV_per_angstrom": 0.097, "dopants": {"Bi": {"effective_coordination_number": 3.45, "oxygen_bond_angstrom": 2.145, "share_of_its_oxygens_on_Si": 0.46, "share_of_its_oxygens_on_Hf": 0.38}, "Ge": {"effective_coordination_number": 3.96, "oxygen_bond_angstrom": 1.763, "share_of_its_oxygens_on_Si": 0.07, "share_of_its_oxygens_on_Hf": 0.8}}, "Si_O_Si_bridges": 45, "oxygens_on_one_Si": 6, "O_O_bonds": 0}, "structure_from_the_learned_potentials": {"cell_angstrom": [10.5, 10.5, 30.0], "elements": "Si O O O O O O Si O Si O O Si O Si Si O O O O O O O Si O Si Si Si O Si O O Si O Si O O O Si Si O O O O O O Si Si O O O O O O Si Si O O O O O Si Si O O O O Si O Si O Si O Hf Hf O Hf Hf Hf O O Hf Hf O O Hf Hf O Hf O O O O O O O Hf O Hf Hf O O O Hf O O O O O O Hf O O Hf O O O Hf O O O Hf O O O Hf O Hf O O O O O O O Hf Hf O Hf Hf O O O O Ge Ge O O Ge O O Bi O O O Bi Ge O O O Bi O O O O Bi", "tags": "0001010101010001011001101010100111000001011010011110001100101100101111101222212122212212112121222111122122112211111112222221122111212121122121111111111111111111111111", "positions_angstrom": [[4.192, 7.309, 6.528], [10.113, 2.678, 7.204], [5.676, 0.878, 5.406], [4.277, 7.76, 13.133], [7.445, 2.252, 6.912], [4.966, 4.162, 12.174], [2.158, 2.069, 6.683], [5.517, 8.022, 12.167], [2.629, 6.923, 6.301], [5.818, 0.235, 13.285], [1.363, 6.406, 8.629], [2.776, 4.906, 10.594], [7.486, 5.762, 8.863], [6.693, 7.176, 8.75], [5.198, 10.013, 6.225], [9.135, 0.219, 9.774], [8.448, 8.192, 6.662], [7.752, 5.459, 10.411], [8.888, 7.734, 11.706], [10.499, 6.681, 6.261], [5.989, 3.708, 5.538], [4.803, 3.042, 10.137], [0.237, 9.46, 12.7], [3.377, 1.341, 7.478], [2.244, 9.564, 10.842], [1.363, 6.176, 7.001], [1.662, 10.155, 12.282], [5.959, 2.256, 6.288], [7.124, 2.542, 11.51], [1.162, 3.162, 7.364], [6.44, 9.789, 7.246], [8.993, 5.344, 12.622], [1.486, 4.954, 9.628], [0.243, 0.117, 9.436], [8.837, 1.728, 7.509], [5.156, 6.067, 6.169], [8.263, 9.516, 9.065], [6.666, 4.734, 7.908], [5.213, 7.354, 9.366], [0.109, 5.382, 12.271], [4.788, 8.552, 5.622], [9.325, 2.408, 12.995], [4.985, 5.815, 9.921], [4.737, 2.256, 7.388], [8.75, 0.383, 11.33], [1.644, 3.34, 8.92], [6.424, 5.077, 6.314], [8.186, 1.57, 12.272], [1.133, 9.045, 16.498], [7.306, 0.912, 13.517], [1.022, 4.352, 13.072], [8.926, 6.031, 8.179], [8.643, 1.626, 9.116], [3.774, 10.405, 6.894], [5.507, 2.692, 11.594], [8.016, 6.332, 11.758], [4.245, 7.67, 8.126], [7.83, 5.786, 5.814], [5.054, 8.295, 10.622], [1.404, 4.589, 6.678], [9.212, 7.987, 14.34], [9.977, 8.051, 12.9], [8.938, 6.659, 6.669], [8.978, 0.225, 6.897], [2.552, 10.265, 13.591], [2.813, 1.052, 8.976], [0.246, 5.113, 10.656], [1.743, 0.43, 10.037], [1.437, 1.159, 11.535], [4.344, 4.556, 10.675], [6.572, 6.784, 12.321], [8.029, 9.513, 7.454], [6.021, 2.125, 19.748], [9.538, 1.527, 24.167], [4.291, 9.36, 23.066], [0.792, 7.921, 24.59], [6.04, 1.525, 24.168], [9.935, 4.799, 17.101], [9.538, 6.776, 24.166], [5.882, 6.835, 18.502], [2.54, 8.244, 22.774], [7.788, 9.363, 23.069], [2.54, 6.773, 24.163], [9.509, 8.285, 19.551], [0.786, 5.481, 24.533], [0.79, 4.11, 23.064], [9.4, 6.403, 20.511], [7.784, 5.483, 24.54], [2.494, 0.096, 20.426], [6.148, 4.436, 18.949], [7.791, 2.675, 24.593], [7.804, 9.633, 21.033], [6.04, 2.996, 22.778], [0.877, 1.523, 20.437], [7.791, 7.924, 24.594], [4.289, 7.922, 24.592], [7.788, 4.113, 23.067], [4.297, 4.321, 20.87], [6.097, 5.449, 17.12], [6.306, 0.297, 20.458], [4.402, 9.748, 20.808], [2.54, 2.993, 22.772], [4.288, 2.672, 24.592], [4.358, 3.133, 19.198], [7.785, 0.234, 24.542], [9.528, 0.274, 22.582], [9.009, 5.285, 18.946], [6.105, 9.601, 18.872], [0.792, 2.672, 24.591], [2.535, 0.269, 22.581], [2.565, 5.715, 20.391], [2.358, 3.964, 19.208], [6.655, 0.989, 16.922], [6.073, 5.818, 20.494], [3.046, 6.525, 18.37], [0.953, 6.784, 19.922], [0.03, 10.263, 18.503], [0.79, 9.36, 23.065], [9.538, 8.248, 22.778], [6.035, 0.273, 22.582], [0.786, 0.231, 24.535], [4.29, 4.111, 23.065], [2.536, 5.519, 22.58], [8.353, 1.351, 19.855], [4.264, 6.937, 20.581], [6.04, 6.773, 24.166], [6.034, 5.522, 22.58], [4.421, 8.272, 18.96], [9.636, 0.938, 15.769], [7.569, 6.973, 20.849], [4.29, 0.23, 24.537], [0.677, 4.401, 20.962], [6.041, 8.246, 22.778], [3.37, 1.436, 19.265], [9.527, 5.523, 22.581], [7.896, 3.248, 19.273], [9.588, 10.31, 20.349], [9.539, 2.997, 22.778], [2.54, 1.524, 24.165], [0.669, 8.255, 18.363], [4.289, 5.48, 24.536], [6.245, 9.429, 12.461], [7.697, 4.271, 20.975], [0.852, 9.512, 21.019], [0.878, 3.117, 19.76], [3.119, 5.356, 17.009], [7.827, 3.741, 17.233], [7.812, 8.97, 16.57], [8.658, 7.588, 15.939], [4.265, 3.984, 17.346], [1.466, 4.934, 16.698], [7.937, 2.176, 15.606], [5.128, 10.298, 14.663], [7.629, 6.167, 16.035], [4.804, 8.924, 16.937], [0.568, 2.65, 14.064], [6.338, 9.802, 17.065], [10.2, 3.137, 18.456], [2.542, 9.102, 18.993], [5.002, 1.366, 12.403], [3.572, 8.788, 14.824], [9.998, 6.96, 16.971], [0.596, 6.874, 12.743], [4.43, 6.068, 16.052], [9.822, 3.732, 15.443], [0.902, 0.569, 16.786]]}, "structure_after_r2SCAN": {"cell_angstrom": [10.5, 10.5, 30.0], "elements": "Si O O O O O O Si O Si O O Si O Si Si O O O O O O O Si O Si Si Si O Si O O Si O Si O O O Si Si O O O O O O Si Si O O O O O O Si Si O O O O O Si Si O O O O Si O Si O Si O Hf Hf O Hf Hf Hf O O Hf Hf O O Hf Hf O Hf O O O O O O O Hf O Hf Hf O O O Hf O O O O O O Hf O O Hf O O O Hf O O O Hf O O O Hf O Hf O O O O O O O Hf Hf O Hf Hf O O O O Ge Ge O O Ge O O Bi O O O Bi Ge O O O Bi O O O O Bi", "tags": "0001010101010001011001101010100111000001011010011110001100101100101111101222212122212212112121222111122122112211111112222221122111212121122121111111111111111111111111", "positions_angstrom": [[4.192, 7.309, 6.528], [10.113, 2.678, 7.204], [5.676, 0.878, 5.406], [4.338, 7.82, 13.139], [7.445, 2.252, 6.912], [4.976, 4.211, 12.192], [2.158, 2.069, 6.683], [5.561, 8.089, 12.16], [2.629, 6.923, 6.301], [5.89, 0.319, 13.31], [1.363, 6.406, 8.629], [2.782, 4.901, 10.577], [7.486, 5.762, 8.863], [6.693, 7.176, 8.75], [5.198, 10.013, 6.225], [9.137, 0.222, 9.782], [8.448, 8.192, 6.662], [7.767, 5.487, 10.416], [8.944, 7.785, 11.667], [10.499, 6.681, 6.261], [5.989, 3.708, 5.538], [4.855, 3.08, 10.156], [0.314, 9.501, 12.621], [3.377, 1.341, 7.478], [2.315, 9.569, 10.821], [1.363, 6.176, 7.001], [1.77, 10.148, 12.277], [5.959, 2.256, 6.288], [7.183, 2.624, 11.548], [1.162, 3.162, 7.364], [6.44, 9.789, 7.246], [9.042, 5.406, 12.612], [1.492, 4.952, 9.611], [0.252, 0.13, 9.47], [8.837, 1.728, 7.509], [5.156, 6.067, 6.169], [8.263, 9.516, 9.065], [6.666, 4.734, 7.908], [5.213, 7.354, 9.366], [0.147, 5.414, 12.213], [4.788, 8.552, 5.622], [9.421, 2.443, 12.991], [4.992, 5.831, 9.936], [4.737, 2.256, 7.388], [8.758, 0.422, 11.337], [1.644, 3.34, 8.92], [6.424, 5.077, 6.314], [8.246, 1.626, 12.283], [1.604, 9.274, 16.52], [7.38, 0.987, 13.54], [1.108, 4.403, 12.977], [8.926, 6.031, 8.179], [8.643, 1.626, 9.116], [3.774, 10.405, 6.894], [5.563, 2.757, 11.615], [8.062, 6.39, 11.738], [4.245, 7.67, 8.126], [7.83, 5.786, 5.814], [5.103, 8.326, 10.61], [1.404, 4.589, 6.678], [9.393, 8.052, 14.304], [10.071, 8.092, 12.823], [8.938, 6.659, 6.669], [8.978, 0.225, 6.897], [2.626, 10.246, 13.608], [2.813, 1.052, 8.976], [0.233, 5.107, 10.609], [1.763, 0.426, 10.043], [1.53, 1.165, 11.547], [4.352, 4.577, 10.689], [6.635, 6.864, 12.32], [8.029, 9.513, 7.454], [6.462, 2.328, 19.774], [9.958, 1.737, 24.17], [4.711, 9.571, 23.069], [1.212, 8.132, 24.593], [6.459, 1.736, 24.17], [10.264, 4.956, 17.028], [9.958, 6.987, 24.169], [6.264, 7.011, 18.503], [2.96, 8.454, 22.776], [8.208, 9.574, 23.072], [2.96, 6.983, 24.166], [9.929, 8.445, 19.554], [1.206, 5.691, 24.536], [1.21, 4.32, 23.067], [9.812, 6.546, 20.494], [8.204, 5.693, 24.542], [2.909, 0.291, 20.435], [6.565, 4.615, 18.931], [8.21, 2.886, 24.596], [8.2, 9.818, 21.035], [6.46, 3.206, 22.781], [1.32, 1.727, 20.405], [8.211, 8.135, 24.597], [4.709, 8.132, 24.595], [8.208, 4.323, 23.07], [4.725, 4.502, 20.875], [6.45, 5.627, 17.13], [6.713, 0.483, 20.453], [4.815, 9.93, 20.832], [2.96, 3.204, 22.775], [4.707, 2.882, 24.595], [4.788, 3.317, 19.202], [8.205, 0.444, 24.545], [9.948, 0.484, 22.585], [9.435, 5.443, 18.91], [6.474, 9.789, 18.869], [1.212, 2.882, 24.594], [2.955, 0.479, 22.584], [2.978, 5.908, 20.397], [2.793, 4.146, 19.221], [6.948, 1.109, 16.868], [6.497, 6.006, 20.488], [3.422, 6.711, 18.378], [1.369, 6.982, 19.967], [0.415, 10.425, 18.491], [1.21, 9.57, 23.068], [9.958, 8.458, 22.781], [6.455, 0.483, 22.585], [1.206, 0.441, 24.538], [4.709, 4.321, 23.068], [2.956, 5.729, 22.583], [8.765, 1.51, 19.832], [4.673, 7.11, 20.594], [6.46, 6.984, 24.169], [6.454, 5.732, 22.583], [4.802, 8.46, 18.991], [9.939, 0.994, 15.75], [7.992, 7.152, 20.831], [4.71, 0.441, 24.54], [1.071, 4.582, 20.952], [6.46, 8.457, 22.781], [3.842, 1.607, 19.292], [9.947, 5.733, 22.584], [8.309, 3.409, 19.275], [9.987, 10.466, 20.338], [9.959, 3.208, 22.781], [2.96, 1.734, 24.168], [1.085, 8.429, 18.362], [4.709, 5.69, 24.539], [6.265, 9.511, 12.466], [8.136, 4.475, 20.969], [1.257, 9.725, 21.03], [1.293, 3.319, 19.725], [3.481, 5.55, 17.007], [8.24, 3.788, 17.245], [8.066, 9.042, 16.546], [9.013, 7.714, 15.961], [4.649, 4.199, 17.362], [1.822, 5.163, 16.696], [8.269, 2.288, 15.598], [5.216, 10.414, 14.702], [8.149, 6.182, 16.14], [5.105, 9.057, 16.967], [0.77, 2.652, 13.912], [6.634, 9.932, 17.052], [10.636, 3.309, 18.409], [2.937, 9.288, 19.027], [5.059, 1.451, 12.447], [3.73, 8.845, 14.886], [10.409, 7.181, 16.946], [0.667, 6.903, 12.64], [4.807, 6.265, 16.058], [10.219, 3.775, 15.432], [1.227, 0.795, 16.782]]}, "run_times": ["melt and quench of 2 cells with the learned potential PET-MAD, 64 runs (166 atoms): 2,166 to 7,622 s each on 4 vCPUs (AMD EPYC, Intel Xeon).", "r²SCAN relaxation, 128 runs (166 atoms): 136 to 1,329 s each on 16 vCPUs (AMD EPYC, Intel Xeon).", "HSE06 single point, 4 runs (166 atoms): 404 to 640 s each on 16 vCPUs (AMD EPYC, Intel Xeon)."]}